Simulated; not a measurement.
{"formula": "Ba2MgRh2", "space_group": "Immm", "property": "orbital make-up of the electronic states", "method": {"name": "r²SCAN, with Löwdin's projections of the states", "program": "our DFT code", "known_error": "In our tests on 61 crystals, our DFT code and VASP agreed within 0.05 eV on a centre and 1 point on a share nine times in ten, but another choice of orbitals often changes a share by 10 to 60% of itself, and typically moves a centre by 0.1 eV, or by 0.3 for an early metal's d and 0.7 for a metal's p."}, "notes": ["Our DFT code projects the states on free atoms' orbitals, made orthogonal by Löwdin's method, and our own script averages over energy, so counts and shares are approximate.", "A shell's centre is the mean energy of the middle 80% of its filled states, over all its element's atoms, and its marks are the means around their 10% and 90% points. Its count includes its share of the bonds, so a formally empty shell has one too.", "Energies are from the Fermi level, and states are counted down to −12 eV, or −17 for Ba 5p. A shell may have gaps between its marks, so its centre is a mean and needn't be a level. Weight in a distant band can pull a mark far out, and the centre too.", "Densities of states are of both spins, and are converged to about 5%, except beside narrow peaks and in dips. Those at the Fermi level are averaged over about 0.1 eV, so beside a steep edge they take in its tail.", "The rest of the states lies in shells that aren't named, such as most elements' outer s, or in no orbital, as between the atoms. Most metals' empty p shells aren't projected on, so their neighbours' counts and shares take in part of that weight.", "The empty d shell of Ba is projected on for the shares, and not for the counts.", "The d shell of Ba is wide enough to take in part of the neighbours' states, so its weight at the Fermi level can be too high.", "These states are calculated without spin–orbit coupling, which would split Ba 5p."], "structure": {"cell": {"a": 4.272, "b": 6.22, "c": 9.748}, "sites": [["Ba", "4i", 0, 0, 0.3077], ["Mg", "2b", 0, 0.5, 0.5], ["Rh", "4g", 0, 0.255, 0]], "relaxed_in": "r²SCAN", "starting_structure": "a calculated one from the Alexandria database"}, "values": {"filled_shells": {"Ba 5p": {"electrons_per_atom": 6.0, "centre_eV": -13.59, "lower_mark_eV": -14.0, "upper_mark_eV": -13.2}, "Rh 4d": {"electrons_per_atom": 9.0, "centre_eV": -1.62, "lower_mark_eV": -2.5, "upper_mark_eV": -0.9}}, "states_at_the_fermi_level_per_eV_per_atom": 0.34, "mean_states_per_eV_per_atom_in_ranges_from_the_fermi_level": {"−1.5 to 0 eV": 1.32, "−0.3 to 0 eV": 0.32, "0 to 0.3 eV": 0.39, "0 to 1.5 eV": 0.62}, "shares_at_the_fermi_level_percent": {"Ba 5d": 37, "Rh 4d": 28, "the rest": 34}, "states_at_the_fermi_level_per_eV_per_atom_of_its_element": {"Ba 5d": 0.32, "Rh 4d": 0.24}}, "ground_state": {"method": "r²SCAN", "program": "our DFT code", "energy_above_hull_meV_per_atom": 65, "magnetic_order": "none"}, "notes_on_the_results": {"notes": ["Within 1.5 eV of the Fermi level the density of states, per eV and atom and averaged over about 0.1 eV, is highest (3.38) at −1.40 eV. It stays above half of that from −2.28 to −1.12 eV, which reaches beyond those 1.5 eV. Within 1.5 eV of the Fermi level it is lowest (0.32) at −0.20 eV."]}, "run_times": {"this_property": ["Our DFT code, r²SCAN single point with density of states, 2 runs (5 atoms, 10×10×10 k-mesh, 19×19×19 k-mesh for the density of states): 27 s each on 16 vCPUs (AMD EPYC).", "Of these, the runs added for the analysis of the shells (methods run: r²SCAN) used 7.2 vCPU-minutes.", "Of these, the runs added for the analysis of the Fermi level (methods run: r²SCAN) used 7.2 vCPU-minutes.", "A calculation may also rest on runs that weren't added for it."]}}